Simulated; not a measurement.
{"formula": "KZn4P3", "space_group": "R-3m", "property": "point defect", "of": {"defect": "K vacancy"}, "method": {"name": "r²SCAN supercell at one k-point, searched from several starting structures in PBEsol, corrected for its size, and set against HSE06's band edges", "program": "VASP 6.6.1, with our DFT code for the band edges and the permittivity, and pydefect 0.10.1 for the correction"}, "notes": ["Charges from +1 to −1 were calculated, in a supercell of 56 atoms whose images lie 10.6 Å apart. There, at one mean-value k-point, away from Γ, VASP relaxed five defect structures with PBEsol, and then, with r²SCAN, the best at each charge that the defect held. A relaxation stops, often at its first step in the second functional, once it is predicted to gain under 4 meV more in the first or 8 meV in the second, and that gain is counted. One that runs out of steps may have up to 50 meV left. The size correction (after Kumagai and Oba) uses a static permittivity of 18 to 29 by axis."], "caution": "The crystal's structure or ground state is in some doubt; see the notes after the results.", "values": {"host_band_gap_eV": 1.2, "stable_charges": [0, -1], "transition_levels": [{"charges": "0/-1", "above_valence_band_eV": 0.01, "below_conduction_band_eV": 1.19, "kind": "shallow acceptor"}], "formation_energy_with_fermi_level_at_valence_band_top_eV": {"0": 0.79, "-1": 0.8}, "formation_energy_with_fermi_level_in_mid_gap_eV": 0.2, "growth_for_these_energies": {"favours_the_defect": "most", "chemical_potentials_from_elements_at_0_K_eV": {"K": -1.31}, "in_equilibrium_with": ["solid Zn₃P₂ from the Materials Project", "solid ZnP₂ from the Materials Project"]}, "opposite_growth": {"chemical_potentials_from_elements_at_0_K_eV": {"K": -1.04}, "in_equilibrium_with": ["solid KZn₁₃ from the Materials Project", "solid KZnP from the Materials Project"], "adds_to_formation_energy_eV": 0.27}}, "structure": {"cell": {"a": 4.015, "c": 34.23}, "sites": [["K", "3a", 0, 0, 0], ["Zn", "6c", 0, 0, 0.1964], ["Zn", "6c", 0, 0, 0.4134], ["P", "3b", 0, 0, 0.5], ["P", "6c", 0, 0, 0.265]], "relaxed_in": "r²SCAN", "starting_structure": "a measured one from the Crystallography Open Database"}, "ground_state": {"method": "r²SCAN", "program": "our DFT code", "energy_above_hull_meV_per_atom": 0, "magnetic_order": "none"}, "notes_on_the_results": {"notes": ["Aligned by the mean electrostatic potential, HSE06's valence-band top lies 0.28 eV below r²SCAN's, and its conduction-band bottom 0.18 eV above r²SCAN's, whose gap is 0.73 eV with the supercell's settings. Unless it is said below, a deep level stays put while those edges move, so its depth changes by that edge's shift.", "The level (0/−1) is shallow: no deeper state of its hole was found by a search that began in PBEsol, and a hydrogen-like model with a calculated band mass of 0.47 free-electron masses binds it by roughly 0.011 eV.", "At a charge of −1, its 6 nearest P (at first 3.29 Å away) move about 0.05 Å outwards, its 6 nearest Zn (at first 3.59 Å away) move about 0.05 Å inwards, and its 6 nearest K (at first 4.02 Å away) move about 0.1 Å inwards.", "With the Fermi level less than 0.40 eV below the conduction-band bottom its energy is below zero, so it would form until it had pushed the Fermi level back.", "The remaining notes are on the crystal's structure and ground state.", "Learned potentials relaxed some other structures of this formula and put them higher, and DFT didn't calculate them, so one may still be lower.", "At its size, the gap in r²SCAN is typically 20 to 40% too narrow, by our tests, and can be under half the real one."], "on_the_method": {"known_error": "This sort of defect wasn't checked systematically, but donors' levels deeper than 0.1 eV were 0.4 eV from measured ones on average, and anion vacancies' 0.6 eV; formation energies were 0.5 eV off for Schottky and Frenkel pairs, nearly all in halides, and a like calculation of neutral oxygen vacancies was 0.8 eV off."}}, "run_times": {"this_property": ["Our DFT code, r²SCAN single point (8 atoms, 100 k-points): 7 s on 4 vCPUs (Intel Xeon).", "Our DFT code, HSE06 single point with band energies (8 atoms, 98 k-points, bands at 1 k-point): 18 s on 16 vCPUs (AMD EPYC).", "Our DFT code, r²SCAN single point with band energies (8 atoms, 98 k-points, bands at 4 k-points): 7 s on 4 vCPUs (Intel Xeon).", "Our DFT code, r²SCAN DFPT Γ-point phonons, permittivity and Born charges with their ground state (8 atoms, 169 k-points, 512-point k-mesh for the density and further k-points of its own for the field's response): 2.1 min on 16 vCPUs (Intel Xeon).", "pydefect, finite-size charge corrections, 4 runs: 2 to 3 s each on 4 vCPUs (AMD EPYC), summing to 9 s.", "Its runs, timed or not, include those on the perfect crystal, and any on an element, but not those behind its hull of competing phases."]}}